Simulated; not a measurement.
{"material": "W(110) on SrO(110) (rock salt structure)", "family": "metal films on oxides and halides", "design": {"metal": "W(110)", "substrate": "SrO(110)"}, "interface": "W(110) on SrO(110) (rock salt structure)", "metal_structure": "bcc", "model": "A clean film on a clean face, at 0 K. It is strained to a common cell with at least six of its atoms to a layer, and never to a smaller one or a multiple of that, even where the two lattices match, so it usually meets the face at many different sites. The work of adhesion is the work to part them, or twice the metal's surface energy if that is less. The contact angle follows from it by the Young–Dupré equation.", "method": "r²SCAN+rVV10 with PAW at 450 eV, in the DFT code. The learned potential PET-MAD searched for the face's reconstruction and the film's placing, and DFT relaxed the lowest that it found, with the ceramic's lower half held and the film's outer layers rigid. There is no dipole correction. Each material's crystal and surface energy, and an insulator's band edges, were calculated once beforehand, and aren't among this design's timed runs.", "check_against_measurements": {"summary": "The work of adhesion was compared with published wetting, mostly read at second hand (Harding 1970, Ogino 1973, Li 1992, Gladkikh 2015, and others). Nearly all is of liquid drops, whose works were divided by 0.78, the median ratio of the liquids' measured tensions to the calculated surface energies. On 46 pairs, changes were 0.73 J/m² off, against 0.84 for predicting none, but changes of substrate alone were no better than predicting none, and Fe, Co and Ni on silica came out about 1 J/m² too low. So the least change is supported only for a change of metal. A single contact angle, fitted to all pairs, does better, at 0.60. Pairs that reacted in the laboratory were left out, though some are allowed here, such as Ti on MgO. The angle was not scored, and the height and the barrier are unchecked. Three pairs that were found later, on Y₂O₃ and BaTiO₃, were missed by 0.4 to 0.6 J/m², and leave those figures nearly as they are. Only 16 of the listed crystals were compared, so the rest are unchecked, as are films of Sb, Bi and compounds.", "properties": {"work of adhesion": {"bar": "missed, with an error in a change of 0.73 J/m² where at most 0.45 was allowed, and 73% of signs right where 80% were needed", "least_change_taken_as_resolved": "0.8 J/m²"}}, "failed": {"a work of adhesion's change between two substrates": "an error in a change of 0.68 J/m², against a bar of 0.45 and 0.60 for predicting no change"}}, "warnings": ["A barrier below about 1 eV may be no barrier at all, since r²SCAN's Fermi level stops near its own conduction edge, which lies up to 0.8 eV below HSE06's."], "work_of_adhesion_J_per_m2": 1.82, "work_to_part_J_per_m2": 1.82, "work_to_part_before_sides_relax_J_per_m2": 3.32, "work_to_part_by_PET_MAD_J_per_m2": 1.55, "given_back_as_sides_relax_J_per_m2": {"film": 0.98, "ceramic": 0.52}, "contact_angle_degrees": 122, "metal_surface_energy_J_per_m2": 3.91, "ceramic_surface_energy_mean_of_both_faces_J_per_m2": 1.51, "first_layer_above_highest_ceramic_atom_angstrom": 2.3, "first_layer_to_nearest_ceramic_atom": {"W–O": {"least_angstrom": 1.97, "mean_angstrom": 3.04, "film_atoms": 8, "film_atoms_near_the_least": 3, "near_means_within_angstrom": 0.35}, "W–Sr": {"least_angstrom": 2.83, "mean_angstrom": 3.33, "film_atoms": 8, "film_atoms_near_the_least": 3, "near_means_within_angstrom": 0.35}}, "in_the_top_angstrom_of_a_cell_of_the_bare_face": "1 Sr and 1 O", "area_angstrom2": 56.1, "film_principal_strains": [-0.0043, -0.0043], "angle_as_laid_between_film_shortest_in_plane_bond_and_face_shortest_repeat_degrees": 0.0, "k_mesh": [4, 3, 1], "electron_barrier_with_HSE06_edges_eV": 0.57, "ceramic_HSE06_gap_on_its_mesh_eV": 4.79, "barrier_range_over_the_middle_atoms_eV": 0.47, "barrier_definition": "The bulk's HSE06 conduction edge, lined up on the electrostatic potential at the slab's middle atoms, less the slab's r²SCAN+rVV10 Fermi level. The range is the span of those atoms' line-ups. That span is between single sites of a thin, relaxed slab, and isn't the mean's error. In 173 test designs the innermost atoms alone moved the mean by at most about 0.25 eV.", "bulk_HSE06_and_r2SCAN_edges_seconds_on_16_CPUs": 6, "structure_relaxed_by_PET_MAD": {"cell_angstrom": [[3.635, 5.14, 0.0], [-7.269, 5.14, 0.0], [0.0, 0.0, 27.448]], "elements": ["O", "O", "O", "Sr", "Sr", "Sr", "O", "O", "O", "Sr", "Sr", "Sr", "O", "O", "O", "Sr", "Sr", "Sr", "O", "O", "O", "Sr", "Sr", "Sr", "O", "O", "O", "Sr", "Sr", "Sr", "W", "W", "W", "W", "W", "W", "W", "W", "W", "W", "W", "W", "W", "W", "W", "W", "W", "W", "W", "W", "W", "W", "W", "W", "W", "W", "W", "W", "W", "W", "W", "W"], "positions_angstrom": [[-3.635, 7.71, 5.587], [-0.0, 2.57, 5.587], [-0.0, 7.71, 5.587], [-3.636, 5.14, 5.5], [3.634, 5.14, 5.5], [-0.001, 5.14, 5.5], [-1.818, 5.14, 7.137], [-5.453, 5.14, 7.137], [1.816, 5.14, 7.137], [-1.818, 7.71, 7.178], [1.817, 2.57, 7.178], [-1.818, 2.57, 7.178], [-3.635, 7.71, 9.046], [0.0, 2.57, 9.046], [-3.635, 2.57, 9.046], [-3.635, 5.14, 9.046], [0.0, 0.0, 9.046], [-0.0, 5.14, 9.046], [-1.819, 5.198, 10.848], [-5.449, 5.078, 10.845], [1.817, 5.14, 10.809], [-1.833, 7.71, 10.803], [1.777, 2.561, 10.859], [-1.77, 2.587, 10.847], [-4.026, 7.691, 12.834], [0.026, 2.58, 12.804], [-3.178, 2.588, 12.855], [-3.638, 5.126, 12.586], [-0.021, -0.027, 12.548], [0.029, 5.185, 12.553], [-0.893, 5.118, 15.382], [0.05, 2.576, 14.79], [-4.401, 7.729, 14.769], [-3.579, 5.148, 15.442], [-2.773, 2.562, 14.779], [1.869, 5.139, 15.331], [-6.269, 5.175, 15.372], [-1.769, 7.721, 15.311], [0.066, 6.431, 17.481], [0.986, 3.827, 17.436], [-3.592, 8.995, 17.479], [-2.7, 6.463, 17.493], [-1.737, 3.82, 17.465], [-0.878, 1.316, 17.437], [-5.424, 6.463, 17.464], [-4.462, 3.825, 17.491], [-0.856, 5.143, 19.713], [0.052, 2.573, 19.713], [-4.491, 7.713, 19.713], [-3.582, 5.143, 19.713], [-2.674, 2.573, 19.713], [1.87, 5.143, 19.713], [-6.309, 5.143, 19.713], [-1.765, 7.713, 19.713], [0.052, 6.428, 21.948], [0.961, 3.858, 21.948], [-3.582, 8.998, 21.948], [-2.674, 6.428, 21.948], [-1.765, 3.858, 21.948], [-0.856, 1.288, 21.948], [-5.4, 6.428, 21.948], [-4.491, 3.858, 21.948]]}, "structure_relaxed_by_DFT": {"cell_angstrom": [[3.635, 5.14, 0.0], [-7.269, 5.14, 0.0], [0.0, 0.0, 27.448]], "elements": ["O", "O", "O", "Sr", "Sr", "Sr", "O", "O", "O", "Sr", "Sr", "Sr", "O", "O", "O", "Sr", "Sr", "Sr", "O", "O", "O", "Sr", "Sr", "Sr", "O", "O", "O", "Sr", "Sr", "Sr", "W", "W", "W", "W", "W", "W", "W", "W", "W", "W", "W", "W", "W", "W", "W", "W", "W", "W", "W", "W", "W", "W", "W", "W", "W", "W", "W", "W", "W", "W", "W", "W"], "positions_angstrom": [[-3.635, 7.71, 5.587], [-0.0, 2.57, 5.587], [-0.0, 7.71, 5.587], [-3.636, 5.14, 5.5], [3.634, 5.14, 5.5], [-0.001, 5.14, 5.5], [-1.818, 5.14, 7.137], [-5.453, 5.14, 7.137], [1.816, 5.14, 7.137], [-1.818, 7.71, 7.178], [1.817, 2.57, 7.178], [-1.818, 2.57, 7.178], [-3.635, 7.71, 9.046], [0.0, 2.57, 9.046], [-3.635, 2.57, 9.046], [-3.635, 5.14, 9.046], [0.0, 0.0, 9.046], [0.0, 5.14, 9.046], [-1.822, 5.193, 10.798], [-5.442, 5.088, 10.799], [1.819, 5.142, 10.774], [-1.826, 7.71, 10.858], [1.779, 2.564, 10.862], [-1.769, 2.58, 10.853], [-4.017, 7.696, 12.809], [0.021, 2.574, 12.768], [-3.189, 2.585, 12.826], [-3.63, 5.129, 12.553], [-0.024, 0.019, 12.523], [0.035, 5.136, 12.525], [-0.892, 5.127, 15.348], [0.04, 2.572, 14.828], [-4.431, 7.74, 14.739], [-3.591, 5.146, 15.387], [-2.756, 2.546, 14.752], [1.856, 5.14, 15.298], [-6.295, 5.159, 15.346], [-1.777, 7.714, 15.318], [0.057, 6.434, 17.437], [0.972, 3.827, 17.387], [-3.603, 8.994, 17.437], [-2.711, 6.457, 17.442], [-1.752, 3.82, 17.414], [-0.883, 1.32, 17.386], [-5.43, 6.468, 17.414], [-4.471, 3.831, 17.442], [-0.865, 5.143, 19.667], [0.044, 2.573, 19.667], [-4.499, 7.713, 19.667], [-3.591, 5.143, 19.667], [-2.682, 2.573, 19.667], [1.862, 5.143, 19.667], [-6.317, 5.143, 19.667], [-1.773, 7.713, 19.667], [0.044, 6.428, 21.902], [0.953, 3.858, 21.902], [-3.591, 8.998, 21.902], [-2.682, 6.428, 21.902], [-1.773, 3.858, 21.902], [-0.864, 1.288, 21.902], [-5.408, 6.428, 21.902], [-4.499, 3.858, 21.902]]}, "notes_on_the_results": {"warnings": ["The ceramic's top, from which the height is taken, is at its highest O, and 0.23 Å above the bare face's. Of the atoms in its outer 1 Å, 3 of 3 O have risen by 0.26 to 0.32 Å. The rest have kept their heights within 0.1 Å."]}, "run_times": ["search of a film's placings with PET-MAD (62 atoms): 58 s on 16 vCPUs (AMD EPYC).", "r²SCAN+rVV10 relaxation of a slab, 5 runs (30 to 62 atoms): 33 to 250 s each on 16 vCPUs (AMD EPYC, Intel Xeon).", "r²SCAN+rVV10 levels of a slab (62 atoms): 37 s on 16 vCPUs (Intel Xeon)."]}